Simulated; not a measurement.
{"series": "Monolayers of SnS's type, with X and S", "what_changes": "the element X", "about": "These values are gathered from the members' own records, and the series may have further members that aren't given here. A pair of members is compared in the methods that have both. The methods disagree on it if two put it in opposite orders, each by more than any stated margin, and it's otherwise too close to tell if one is within that margin. Signs are counted likewise. A percentage is null where the mean size is within the margin. Agreement between methods doesn't show that they're right.", "quantities": [{"quantity": "the size of the polarisation along x, in pC/m", "methods_and_checks": ["Plane-wave PAW DFT in VASP, for free-standing layers with static nuclei, each in its method's own structure. Any values in HSE06 or the RPA are instead single points on the r²SCAN+rVV10 structures. Each layer's type of structure is assumed, and it may never have been made in that form. The layer has two puckered planes, in a rectangular cell of 4 atoms. Its polar shift is the metals' along x (armchair), against the chalcogens that they face across the layer. The barrier is the top of the path over the polar form, with that form's lattice held. A free lattice could instead turn its polar axis by way of the form with the shift along the diagonal, which lies far lower. Polarisations, energies and gaps weren't checked against measurements. r²SCAN+rVV10's polar displacements are 21% off those measured in bulk crystals."], "members": [{"member": "GeS", "r²SCAN+rVV10": 548.0, "r²SCAN": 557.0, "PBEsol": 366.0, "LDA": 357.0, "HSE06": 545.0}, {"member": "PbS", "r²SCAN+rVV10": 0.0, "r²SCAN": 0.0, "PBEsol": 0.0, "LDA": 0.0}, {"member": "SiS", "note": "In r²SCAN+rVV10, r²SCAN, PBEsol and LDA another form lies lower. Its own record lists a doubt.", "r²SCAN+rVV10": 647.0, "r²SCAN": 648.0, "PBEsol": 632.0, "LDA": 632.0, "HSE06": 646.0}, {"member": "SnS", "r²SCAN+rVV10": 343.0, "r²SCAN": 385.0, "PBEsol": 138.0, "LDA": 113.0, "HSE06": 341.0}], "agreement": {"margin": 2.0, "all methods": {"on_each_member's_sign": {"agree": 3, "disagree": 0, "too_close_to_tell": 1}, "on_each_pair's_order": {"agree": 6, "disagree": 0}}, "r²SCAN against r²SCAN+rVV10": {"on_each_member's_sign": {"agree": 3, "disagree": 0, "too_close_to_tell": 1}, "on_each_pair's_order": {"agree": 6, "disagree": 0}, "mean_difference": 13.0, "mean_absolute_difference_as_percent_of_the_mean_size": 3.4, "mean_absolute_difference_in_changes_between_members_as_percent_of_their_mean_size": 6.2}, "PBEsol against r²SCAN+rVV10": {"on_each_member's_sign": {"agree": 3, "disagree": 0, "too_close_to_tell": 1}, "on_each_pair's_order": {"agree": 6, "disagree": 0}, "mean_difference": -100.0, "mean_absolute_difference_as_percent_of_the_mean_size": 26.1, "mean_absolute_difference_in_changes_between_members_as_percent_of_their_mean_size": 36.4}, "LDA against r²SCAN+rVV10": {"on_each_member's_sign": {"agree": 3, "disagree": 0, "too_close_to_tell": 1}, "on_each_pair's_order": {"agree": 6, "disagree": 0}, "mean_difference": -109.0, "mean_absolute_difference_as_percent_of_the_mean_size": 28.3, "mean_absolute_difference_in_changes_between_members_as_percent_of_their_mean_size": 40.4}, "HSE06 against r²SCAN+rVV10": {"on_each_member's_sign": {"agree": 3, "disagree": 0}, "on_each_pair's_order": {"agree": 3, "disagree": 0}, "mean_difference": -2.0, "mean_absolute_difference_as_percent_of_the_mean_size": 0.4, "mean_absolute_difference_in_changes_between_members_as_percent_of_their_mean_size": 0.7}}}, {"quantity": "the barrier to uniform reversal with the lattice held, in meV per cell", "methods_and_checks": ["Plane-wave PAW DFT in VASP, for free-standing layers with static nuclei, each in its method's own structure. Any values in HSE06 or the RPA are instead single points on the r²SCAN+rVV10 structures. Each layer's type of structure is assumed, and it may never have been made in that form. The layer has two puckered planes, in a rectangular cell of 4 atoms. Its polar shift is the metals' along x (armchair), against the chalcogens that they face across the layer. The barrier is the top of the path over the polar form, with that form's lattice held. A free lattice could instead turn its polar axis by way of the form with the shift along the diagonal, which lies far lower. Polarisations, energies and gaps weren't checked against measurements. r²SCAN+rVV10's polar displacements are 21% off those measured in bulk crystals."], "members": [{"member": "GeS", "r²SCAN+rVV10": 597.3, "r²SCAN": 678.17, "PBEsol": 92.61, "LDA": 73.29, "HSE06": 570.26}, {"member": "SiS", "note": "In r²SCAN+rVV10, r²SCAN, PBEsol and LDA another form lies lower. Its own record lists a doubt.", "r²SCAN+rVV10": 945.27, "r²SCAN": 991.65, "PBEsol": 636.33, "LDA": 600.68, "HSE06": 980.44}, {"member": "SnS", "r²SCAN+rVV10": 95.31, "r²SCAN": 163.43, "PBEsol": 2.04, "LDA": 0.76, "HSE06": 88.84, "RPA@PBEsol": 91.54}], "agreement": {"margin": 0.5, "all methods": {"on_each_member's_sign": {"agree": 3, "disagree": 0}, "on_each_pair's_order": {"agree": 3, "disagree": 0}}, "r²SCAN against r²SCAN+rVV10": {"on_each_member's_sign": {"agree": 3, "disagree": 0}, "on_each_pair's_order": {"agree": 3, "disagree": 0}, "mean_difference": 65.1, "mean_absolute_difference_as_percent_of_the_mean_size": 11.9, "mean_absolute_difference_in_changes_between_members_as_percent_of_their_mean_size": 4.1}, "PBEsol against r²SCAN+rVV10": {"on_each_member's_sign": {"agree": 3, "disagree": 0}, "on_each_pair's_order": {"agree": 3, "disagree": 0}, "mean_difference": -302.0, "mean_absolute_difference_as_percent_of_the_mean_size": 55.4, "mean_absolute_difference_in_changes_between_members_as_percent_of_their_mean_size": 48.4}, "LDA against r²SCAN+rVV10": {"on_each_member's_sign": {"agree": 3, "disagree": 0}, "on_each_pair's_order": {"agree": 3, "disagree": 0}, "mean_difference": -321.0, "mean_absolute_difference_as_percent_of_the_mean_size": 58.8, "mean_absolute_difference_in_changes_between_members_as_percent_of_their_mean_size": 50.5}, "HSE06 against r²SCAN+rVV10": {"on_each_member's_sign": {"agree": 3, "disagree": 0}, "on_each_pair's_order": {"agree": 3, "disagree": 0}, "mean_difference": 0.553, "mean_absolute_difference_as_percent_of_the_mean_size": 4.2, "mean_absolute_difference_in_changes_between_members_as_percent_of_their_mean_size": 7.3}}}, {"quantity": "the energy with no polar shift over the polar form's, on that form's lattice, in meV per cell", "methods_and_checks": ["Plane-wave PAW DFT in VASP, for free-standing layers with static nuclei, each in its method's own structure. Any values in HSE06 or the RPA are instead single points on the r²SCAN+rVV10 structures. Each layer's type of structure is assumed, and it may never have been made in that form. The layer has two puckered planes, in a rectangular cell of 4 atoms. Its polar shift is the metals' along x (armchair), against the chalcogens that they face across the layer. The barrier is the top of the path over the polar form, with that form's lattice held. A free lattice could instead turn its polar axis by way of the form with the shift along the diagonal, which lies far lower. Polarisations, energies and gaps weren't checked against measurements. r²SCAN+rVV10's polar displacements are 21% off those measured in bulk crystals."], "members": [{"member": "GeS", "r²SCAN+rVV10": 871.5, "r²SCAN": 1006.83, "PBEsol": 99.54, "LDA": 80.82, "HSE06": 824.44}, {"member": "PbS", "r²SCAN+rVV10": 0.0, "r²SCAN": 0.0, "PBEsol": 0.0, "LDA": 0.0}, {"member": "SiS", "note": "In r²SCAN+rVV10, r²SCAN, PBEsol and LDA another form lies lower. Its own record lists a doubt.", "r²SCAN+rVV10": 1507.11, "r²SCAN": 1608.24, "PBEsol": 950.37, "LDA": 855.65, "HSE06": 1516.39}, {"member": "SnS", "r²SCAN+rVV10": 124.56, "r²SCAN": 232.14, "PBEsol": 2.2, "LDA": 0.85, "HSE06": 116.41}], "agreement": {"margin": 0.5, "all methods": {"on_each_member's_sign": {"agree": 3, "disagree": 0, "too_close_to_tell": 1}, "on_each_pair's_order": {"agree": 6, "disagree": 0}}, "r²SCAN against r²SCAN+rVV10": {"on_each_member's_sign": {"agree": 3, "disagree": 0, "too_close_to_tell": 1}, "on_each_pair's_order": {"agree": 6, "disagree": 0}, "mean_difference": 86.0, "mean_absolute_difference_as_percent_of_the_mean_size": 13.7, "mean_absolute_difference_in_changes_between_members_as_percent_of_their_mean_size": 7.8}, "PBEsol against r²SCAN+rVV10": {"on_each_member's_sign": {"agree": 3, "disagree": 0, "too_close_to_tell": 1}, "on_each_pair's_order": {"agree": 6, "disagree": 0}, "mean_difference": -363.0, "mean_absolute_difference_as_percent_of_the_mean_size": 58.0, "mean_absolute_difference_in_changes_between_members_as_percent_of_their_mean_size": 52.2}, "LDA against r²SCAN+rVV10": {"on_each_member's_sign": {"agree": 3, "disagree": 0, "too_close_to_tell": 1}, "on_each_pair's_order": {"agree": 6, "disagree": 0}, "mean_difference": -391.0, "mean_absolute_difference_as_percent_of_the_mean_size": 62.6, "mean_absolute_difference_in_changes_between_members_as_percent_of_their_mean_size": 55.0}, "HSE06 against r²SCAN+rVV10": {"on_each_member's_sign": {"agree": 3, "disagree": 0}, "on_each_pair's_order": {"agree": 3, "disagree": 0}, "mean_difference": -15.3, "mean_absolute_difference_as_percent_of_the_mean_size": 2.6, "mean_absolute_difference_in_changes_between_members_as_percent_of_their_mean_size": 4.1}}}, {"quantity": "the polar shift along x, in Å", "methods_and_checks": ["Plane-wave PAW DFT in VASP, for free-standing layers with static nuclei, each in its method's own structure. Any values in HSE06 or the RPA are instead single points on the r²SCAN+rVV10 structures. Each layer's type of structure is assumed, and it may never have been made in that form. The layer has two puckered planes, in a rectangular cell of 4 atoms. Its polar shift is the metals' along x (armchair), against the chalcogens that they face across the layer. The barrier is the top of the path over the polar form, with that form's lattice held. A free lattice could instead turn its polar axis by way of the form with the shift along the diagonal, which lies far lower. Polarisations, energies and gaps weren't checked against measurements. r²SCAN+rVV10's polar displacements are 21% off those measured in bulk crystals."], "members": [{"member": "GeS", "r²SCAN+rVV10": 0.688, "r²SCAN": 0.739, "PBEsol": 0.348, "LDA": 0.32}, {"member": "PbS", "r²SCAN+rVV10": -0.001, "r²SCAN": 0.004, "PBEsol": -0.001, "LDA": 0.0}, {"member": "SiS", "note": "In r²SCAN+rVV10, r²SCAN, PBEsol and LDA another form lies lower. Its own record lists a doubt.", "r²SCAN+rVV10": 0.844, "r²SCAN": 0.881, "PBEsol": 0.716, "LDA": 0.678}, {"member": "SnS", "r²SCAN+rVV10": 0.427, "r²SCAN": 0.511, "PBEsol": 0.146, "LDA": 0.115}], "agreement": {"margin": 0.01, "all methods": {"on_each_member's_sign": {"agree": 3, "disagree": 0, "too_close_to_tell": 1}, "on_each_pair's_order": {"agree": 6, "disagree": 0}}, "r²SCAN against r²SCAN+rVV10": {"on_each_member's_sign": {"agree": 3, "disagree": 0, "too_close_to_tell": 1}, "on_each_pair's_order": {"agree": 6, "disagree": 0}, "mean_difference": 0.0443, "mean_absolute_difference_as_percent_of_the_mean_size": 9.0, "mean_absolute_difference_in_changes_between_members_as_percent_of_their_mean_size": 9.0}, "PBEsol against r²SCAN+rVV10": {"on_each_member's_sign": {"agree": 3, "disagree": 0, "too_close_to_tell": 1}, "on_each_pair's_order": {"agree": 6, "disagree": 0}, "mean_difference": -0.187, "mean_absolute_difference_as_percent_of_the_mean_size": 38.2, "mean_absolute_difference_in_changes_between_members_as_percent_of_their_mean_size": 42.0}, "LDA against r²SCAN+rVV10": {"on_each_member's_sign": {"agree": 3, "disagree": 0, "too_close_to_tell": 1}, "on_each_pair's_order": {"agree": 6, "disagree": 0}, "mean_difference": -0.211, "mean_absolute_difference_as_percent_of_the_mean_size": 43.2, "mean_absolute_difference_in_changes_between_members_as_percent_of_their_mean_size": 44.8}}}, {"quantity": "the gap, in eV", "methods_and_checks": ["Plane-wave PAW DFT in VASP, for free-standing layers with static nuclei, each in its method's own structure. Any values in HSE06 or the RPA are instead single points on the r²SCAN+rVV10 structures. Each layer's type of structure is assumed, and it may never have been made in that form. The layer has two puckered planes, in a rectangular cell of 4 atoms. Its polar shift is the metals' along x (armchair), against the chalcogens that they face across the layer. The barrier is the top of the path over the polar form, with that form's lattice held. A free lattice could instead turn its polar axis by way of the form with the shift along the diagonal, which lies far lower. Polarisations, energies and gaps weren't checked against measurements. r²SCAN+rVV10's polar displacements are 21% off those measured in bulk crystals."], "members": [{"member": "GeS", "r²SCAN+rVV10": 1.971, "r²SCAN": 2.055, "PBEsol": 1.246, "PBEsol with spin–orbit coupling": 1.213, "LDA": 1.165, "HSE06": 2.403}, {"member": "PbS", "r²SCAN+rVV10": 2.092, "r²SCAN": 2.115, "PBEsol": 1.535, "LDA": 1.473, "HSE06": 2.369}, {"member": "SiS", "note": "In r²SCAN+rVV10, r²SCAN, PBEsol and LDA another form lies lower. Its own record lists a doubt.", "r²SCAN+rVV10": 1.598, "r²SCAN": 1.639, "PBEsol": 1.172, "PBEsol with spin–orbit coupling": 1.166, "LDA": 1.083, "HSE06": 2.093}, {"member": "SnS", "r²SCAN+rVV10": 1.862, "r²SCAN": 1.914, "PBEsol": 1.243, "PBEsol with spin–orbit coupling": 1.178, "LDA": 1.174, "HSE06": 2.206}], "agreement": {"margin": 0.02, "all methods": {"on_each_member's_sign": {"agree": 4, "disagree": 0}, "on_each_pair's_order": {"agree": 3, "disagree": 1, "too_close_to_tell": 2}}, "r²SCAN against r²SCAN+rVV10": {"on_each_member's_sign": {"agree": 4, "disagree": 0}, "on_each_pair's_order": {"agree": 6, "disagree": 0}, "mean_difference": 0.05, "mean_absolute_difference_as_percent_of_the_mean_size": 2.7, "mean_absolute_difference_in_changes_between_members_as_percent_of_their_mean_size": 12.2}, "PBEsol against r²SCAN+rVV10": {"on_each_member's_sign": {"agree": 4, "disagree": 0}, "on_each_pair's_order": {"agree": 5, "disagree": 0, "too_close_to_tell": 1}, "mean_difference": -0.582, "mean_absolute_difference_as_percent_of_the_mean_size": 30.9, "mean_absolute_difference_in_changes_between_members_as_percent_of_their_mean_size": 60.3}, "LDA against r²SCAN+rVV10": {"on_each_member's_sign": {"agree": 4, "disagree": 0}, "on_each_pair's_order": {"agree": 5, "disagree": 0, "too_close_to_tell": 1}, "mean_difference": -0.657, "mean_absolute_difference_as_percent_of_the_mean_size": 34.9, "mean_absolute_difference_in_changes_between_members_as_percent_of_their_mean_size": 59.2}, "HSE06 against r²SCAN+rVV10": {"on_each_member's_sign": {"agree": 4, "disagree": 0}, "on_each_pair's_order": {"agree": 5, "disagree": 1}, "mean_difference": 0.387, "mean_absolute_difference_as_percent_of_the_mean_size": 20.6, "mean_absolute_difference_in_changes_between_members_as_percent_of_their_mean_size": 46.6}, "PBEsol with spin–orbit coupling against r²SCAN+rVV10": {"on_each_member's_sign": {"agree": 3, "disagree": 0}, "on_each_pair's_order": {"agree": 2, "disagree": 0, "too_close_to_tell": 1}, "mean_difference": -0.625, "mean_absolute_difference_as_percent_of_the_mean_size": 34.5, "mean_absolute_difference_in_changes_between_members_as_percent_of_their_mean_size": 87.4}}}]}